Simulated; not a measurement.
{"formula": "MnTiO3", "space_group": "R-3", "property": "the optical frequencies, with the atoms that move in each", "method": {"name": "lattice dynamics at Γ, starting from the crystal as relaxed in optB86b-vdW", "program": "VASP 6.6.1", "run_in": "optB86b-vdW", "as_run": ["VASP calculated the vibrations at Γ from displacements in optB86b-vdW, for the relaxed crystal, in its magnetic order."], "in_general": "The harmonic frequencies at the zone centre of the primitive cell are calculated in the ground state's own method and magnetic order, for a metal or an insulator. They leave out the longitudinal shift, anharmonicity and the rest of the zone, so they can't show that a crystal is stable. Against 15 or more crystals' measurements, r²SCAN's and HSE06's highest frequency was typically 2 or 3% off, more if soft. Our DFT code gives the force constants, or VASP the forces on displaced atoms, from which our own scripts take them. The scripts impose the crystal's symmetry and the acoustic sum rule, and find the modes."}, "notes": ["VASP calculated the vibrations at Γ from displacements in optB86b-vdW, for the relaxed crystal, in its magnetic order."], "values": {"lowest_optical_vibration_at_Γ_in_cm⁻¹": 158, "highest_vibration_at_Γ_without_the_longitudinal_shift_in_cm⁻¹": 630}, "structure": {"cell": {"a": 5.107, "c": 14.171}, "sites": [["Mn", "6c", 0, 0, 0.1429], ["Ti", "6c", 0, 0, 0.3531], ["O", "18f", 0.0158, 0.3713, 0.9214]], "relaxed_in": "optB86b-vdW", "starting_structure": "a measured one from the Crystallography Open Database"}, "notes_on_the_results": {"notes": ["Optical vibrations at Γ in cm⁻¹, each with the element that has the largest share of its kinetic energy: 158 (89% Mn), 182 (×2, 91% Mn), 206 (×2, 57% Mn), 212 (52% Mn), 230 (88% Ti), 253 (×2, 93% O), 278 (×2, 73% O), 318 (×2, 54% Ti), 350 (70% O), 353 (98% O), 391 (×2, 92% O), 443 (×2, 72% O), 454 (57% O), 458 (98% O), 493 (×2, 86% O), 573 (×2, 86% O), 610 (99% O), 630 (95% O). In a polar crystal these are the transverse frequencies.", "Each element's frequency in cm⁻¹, if one of its atoms moved in every primitive cell, all in step, with the other atoms held, as a root mean square over sites and directions: Mn 190, Ti 325 and O 421. The root mean square of all the frequencies at Γ, with the three acoustic ones as zero, is 367 cm⁻¹."]}, "run_times": {"this_calculation": ["VASP, optB86b-vdW forces in one displaced cell for Γ phonons, 10 runs (10 atoms, 6×6×6 k-mesh, spin-polarised): 5.0 to 8.8 min each on 16 vCPUs, summing to 68 min."]}}